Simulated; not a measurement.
{"formula": "Mn4Nb2O9", "space_group": "Cc", "property": "magnetic ground state among collinear orders", "method": {"name": "r²SCAN+U (U = 1.7 eV on Mn)", "program": "dft", "known_error": "On oxides and halides with a U in our tests, it told rightly whether a magnet has a net moment or is an antiferromagnet in 158 of 184, missed measured ordered moments by 0.3 μB on average, and gave an order to 10 of 11 that really have none. Its competing phases and elements may have used any of our builds. Put on one zero, their energies agreed within 0.13 meV per atom in nine of ten, but about one magnetic run in fifty ended in another state."}, "notes": ["The moments are spins alone, and a site's is that within a sphere whose radius is about 0.4 of its atom's shortest bond.", "A label such as Mn1 counts that element's sites, in the structure's order.", "In our tests on oxides of divalent Mn or Ni, the gap in r²SCAN with a U was mostly too narrow, by up to 1.8 eV."], "caution": "Some of these results are doubtful; see the notes after them.", "values": {"magnetic_order": "antiferromagnetic", "kind_of_order_is_decided_in_this_method": true, "net_moment_μB_per_formula_unit": 0.0, "site_moments_μB": {"Mn1": [4.14, -4.14], "Mn2": [4.12, -4.12], "Mn3": [4.13, -4.13], "Mn4": [4.17, -4.17], "Nb1": [0.05, -0.05], "Nb2": [0.05, -0.05]}, "list_of_orders": [{"order": "the ground state's order (spins opposed in none of the Mn3–Mn4 pairs at 3.13 Å, none of the Mn2–Mn3 pairs at 3.18 Å and all of the Mn1–Mn3 pairs at 3.20 Å)", "energy_meV_per_magnetic_atom": -31}, {"order": "spins opposed in all of the Mn3–Mn4 pairs at 3.13 Å, none of the Mn2–Mn3 pairs at 3.18 Å and none of the Mn1–Mn3 pairs at 3.20 Å", "energy_meV_per_magnetic_atom": -30}, {"order": "spins opposed in none of the Mn3–Mn4 pairs at 3.13 Å, all of the Mn2–Mn3 pairs at 3.18 Å and all of the Mn1–Mn3 pairs at 3.20 Å", "energy_meV_per_magnetic_atom": -30}, {"order": "parallel spins", "energy_meV_per_magnetic_atom": 0}]}, "structure": {"cell": {"a": 9.953, "b": 5.321, "c": 13.235, "beta": 92.83}, "sites": [["Mn", "4a", 0, 0.0002, 0], ["Mn", "4a", 0.1691, 0.4868, 0.3365], ["Mn", "4a", 0.201, 0.5073, 0.5764], ["Mn", "4a", 0.3275, 0.0174, 0.67], ["Nb", "4a", 0.0407, 0.0185, 0.7337], ["Nb", "4a", 0.3788, 0.0084, 0.9125], ["O", "4a", 0.0568, 0.3703, 0.4692], ["O", "4a", 0.1252, 0.1445, 0.1174], ["O", "4a", 0.1711, 0.2958, 0.7067], ["O", "4a", 0.2386, 0.1169, 0.3162], ["O", "4a", 0.2967, 0.3154, 0.9425], ["O", "4a", 0.3447, 0.1897, 0.5266], ["O", "4a", 0.3983, 0.3564, 0.1518], ["O", "4a", 0.4667, 0.1923, 0.7771], ["O", "4a", 0.5022, 0.3026, 0.3607]], "relaxed_in": "r²SCAN+U (U = 1.7 eV on Mn)", "starting_structure": "a calculated one from the Materials Project"}, "ground_state": {"method": "r²SCAN+U", "program": "dft", "energy_above_hull_meV_per_atom": 19}, "notes_on_the_results": {"notes": ["By their coarse meshes of k-points, the list's energies can be several meV off.", "The crystal lies 19 meV per atom above another structure of this formula, a measured one (COD 2002395) in space group P-3c1.", "Spins are parallel out to 3.12 Å, and opposed in all of the Mn1–Mn3 pairs at 3.19 Å and in none of the Mn3–Mn4 pairs at 3.21 Å.", "This is the lowest state found from 68 collinear starts. The list's distances and energies, per Mn, are from rougher runs with fewer k-points, on the structure relaxed from parallel spins. With the two compared states relaxed and with the full k-points, this state lies 33 meV per Mn below parallel spins. The list leaves out further states, from −29 up."]}}